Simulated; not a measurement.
{"formula": "V2IrPd5", "space_group": "Amm2", "property": "electric field gradients and quadrupole couplings", "method": {"name": "r²SCAN", "program": "our DFT code", "known_error": "These runs use our DFT code's usual PAW data, as the ground state did."}, "notes": ["The gradients are for atoms at rest. Vzz is the tensor's principal value of largest size. A coupling is the size of eQVzz/h, for the isotope's tabulated quadrupole moment Q (Stone, IAEA, INDC(NDS)-0833, 2021). A site's number counts its element's sites in the structure's order.", "Spin–orbit coupling is left out, which can move the gradients at and beside Ir. In our tests it moved some heavy elements' by next to nothing, and Bi's in Bi₂Se₃ by over half.", "The gradients are those of the magnetic state, whose order, uneven filling of the orbitals or slight distortion can give a site a gradient or an asymmetry that the structure's symmetry forbids. Where it makes a site's atoms differ, the largest is given. An NQR line leaves out the hyperfine field of that order, which would split it.", "The remaining notes are on the crystal's structure and ground state.", "r²SCAN can give a metal moments that are too large, or that the real one lacks, and can choose the wrong order."], "caution": "Some of these results are doubtful; see the notes after them.", "structure": {"cell": {"a": 4.413, "b": 5.417, "c": 9.592}, "sites": [["V", "2a", 0, 0, 0], ["V", "2b", 0.5, 0, 0.3473], ["Ir", "2a", 0, 0, 0.4997], ["Pd", "2b", 0.5, 0, 0.8436], ["Pd", "4d", 0, 0.2469, 0.2527], ["Pd", "4e", 0.5, 0.2479, 0.0894]], "relaxed_in": "r²SCAN", "starting_structure": "a calculated one from the Open Quantum Materials Database"}, "values": {"sites": {"V1": {"Vzz_1e21_V_per_m2": 0.63, "asymmetry": 0.2, "isotope": "51V", "quadrupole_coupling_size_MHz": 0.791, "highest_NQR_line_MHz": 0.169}, "V2": {"Vzz_1e21_V_per_m2": -2.48, "asymmetry": 0.25, "isotope": "51V", "quadrupole_coupling_size_MHz": 3.11, "highest_NQR_line_MHz": 0.663}, "Ir": {"Vzz_1e21_V_per_m2": 7.96, "asymmetry": 0.3, "Vzz_axis": "along b (towards a neighbouring V)", "isotope": "191Ir", "quadrupole_coupling_size_MHz": 157, "highest_NQR_line_MHz": 79.7}, "Pd1": {"Vzz_1e21_V_per_m2": 3.79, "asymmetry": 0.38, "isotope": "105Pd", "quadrupole_coupling_size_MHz": 60.5, "highest_NQR_line_MHz": 17.7}, "Pd2": {"Vzz_1e21_V_per_m2": 2.51, "asymmetry": 0.99, "isotope": "105Pd", "quadrupole_coupling_size_MHz": 40.1, "highest_NQR_line_MHz": 10.6}, "Pd3": {"Vzz_1e21_V_per_m2": 3.78, "asymmetry": 0.29, "isotope": "105Pd", "quadrupole_coupling_size_MHz": 60.3, "highest_NQR_line_MHz": 17.8}}}, "ground_state": {"method": "r²SCAN", "program": "our DFT code", "energy_above_hull_meV_per_atom": 56, "magnetic_order": "antiferromagnetic", "kind_of_order_is_decided_in_this_method": false}, "notes_on_the_results": {"notes": ["By Löwdin's projections in our DFT code, Ir's d orbitals hold 8.01 electrons, and dxy + dx²−y² − (dxz + dyz)/2 − dz² is −0.01, with z along the axis of Vzz. These counts move charge from anions to cations, so they compare only between sites with like neighbours, and to about 0.03 electron. A positive imbalance makes Vzz more positive, but uneven p orbitals, which aren't counted, often outweigh it.", "The gradient at Pd1, Pd2 and Pd3 is what is left of large parts that cancel. In our repeats of gradients over 0.3 × 10²¹ V/m² that passed our other checks, our DFT code's and VASP's sizes differed by over a quarter at 3 of 36 sites of Pd.", "The gradient at Ir is less sure than the known error says.", "At V1, V2, Pd1, Pd2 and Pd3, a coarser mesh of k-points may change the gradient by up to a quarter, or by 0.04 × 10²¹ V/m² where it is small.", "Where the asymmetry is near 1, Vzz's sign and axis say little.", "The remaining notes are on the crystal's structure and ground state.", "The magnetic order is undecided, since the lowest states are too close to rank with confidence.", "In its magnetic order, a distortion shifts atoms by up to 0.01 Å, which is averaged out in the structure that is given."]}, "run_times": {"this_property": ["Our DFT code, r²SCAN single point with electric field gradients (16 atoms, 864 k-points, spin-polarised): 2.5 min on 16 vCPUs (Intel Xeon).", "Our DFT code, r²SCAN single point with electric field gradients on a coarser k-mesh as a check (16 atoms, 405 k-points, spin-polarised): 1.7 min on 16 vCPUs (Intel Xeon).", "Our DFT code, r²SCAN single point (16 atoms, 432 k-points, spin-polarised): 3.5 min on 16 vCPUs (AMD EPYC).", "Together these used 2.1 vCPU-hours."]}}